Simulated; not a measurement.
{"formula": "Zr6FeSe2", "space_group": "P-62m", "property": "magnetocrystalline anisotropy and orbital moments", "method": {"name": "r²SCAN with spin–orbit coupling, in the projected form, by second variation, summed by tetrahedra", "program": "dft", "known_error": "On 20 ferromagnetic metals in our tests, given their measured structures and orders, it had the measured easy direction for 16 and the anisotropy constant within a factor of two for 10, but another order can reverse its sign. r²SCAN has no unique form for spins that can tilt. On 60 random magnets with small cells, in the DFT code but with smearing, older PAW data and coarser k-meshes, the spin–orbit part in its multicollinear form, which we trust less, differed from the projected form's by a median of 21%, and had the other sign for 6. In the projected form, second variation came within 10% of self-consistent runs for 56 of the 58 of those that had both."}, "notes": ["The anisotropy is for 0 K, and includes the dipolar energy. We haven't tested the orbital moments against measurements.", "An element's sites are numbered as they come in the structure.", "The remaining notes are on the crystal's structure and ground state.", "r²SCAN can give a metal moments that are too large, or that the real one lacks, and can choose the wrong order."], "caution": "The crystal's structure or ground state is in some doubt; see the notes after the results.", "structure": {"cell": {"a": 7.505, "c": 3.596}, "sites": [["Zr", "3f", 0.4165, 0, 0], ["Zr", "3g", 0.7537, 0, 0.5], ["Fe", "1a", 0, 0, 0], ["Se", "2d", "1/3", "2/3", 0.5]], "relaxed_in": "r²SCAN", "starting_structure": "a calculated one from the Alexandria database"}, "values": {"anisotropy_constant_MJ_per_m3": 0.3, "anisotropy_energy_meV_per_magnetic_atom": 0.33, "easy_axis": "c", "hard_axis": "b", "direction_is_clear_of_the_k_point_error": true, "spin_magnetisation_T": 0.07, "orbital_moments_μB": {"spins along c": {"Zr1": 0.003, "Zr2": -0.011, "Fe": 0.065}, "spins along [210]": {"Zr1": 0.003, "Zr2": -0.007, "Fe": 0.036}}}, "ground_state": {"method": "r²SCAN", "program": "dft", "energy_above_hull_meV_per_atom": 40, "magnetic_order": "ferromagnetic"}, "notes_on_the_results": {"notes": ["Spin–orbit coupling is added to the collinear state by second variation. In r²SCAN the spin moments within atomic spheres are Zr1 0.03; Zr2 −0.08 and −0.13; Fe 1.63 μB.", "The easiest direction is c. Spins along [210] cost 0.334 meV per magnetic atom more, and along b, the hardest, 0.387. The barrier between the first two is K = 0.305 MJ/m³, to within about 0.043 from the k-points and how they are summed. The order has less symmetry than the crystal, and these directions are for one of its domains.", "In meV per magnetic atom, the energy along [210] less that along c is made of +0.271 from spin–orbit coupling in second variation with smearing, +0.062 from removing the smearing and +0.001 from the dipolar fields between the atoms (without a sample's shape). Half the change in each element's spin–orbit energy is Zr +0.096, Fe +0.175, Se +0.002. That splits what two elements cause together equally between them, and would add up to the first part if second order were exact.", "Orbital moments are means over a site's atoms, projected on orthogonalised (Löwdin) atomic orbitals, in second variation, and positive where parallel to the atom's spin.", "The anisotropy field 2|K|/M would be 10.3 T and the hardness 8.33, but no field, magnetic hardness or energy product is given as a value where μ₀M is under 0.2 T.", "The dipolar part is summed over the spin density of the run without spin–orbit coupling. It leaves out each atom's field on itself, taking an atom to be all the points that lie nearest to it. With touching spheres as the atoms, it would be +0.000 meV per magnetic atom, in place of +0.001.", "In its projected form, r²SCAN sees the spin density only along the direction that is being tested, so a tilt of the spins away from that direction has no exchange field.", "The finest k-mesh has 1,320 points. The directions' energies are summed on it by tetrahedra, which have no smearing but converge more slowly with the k-mesh. The density, the spin and orbital moments and the elements' shares have a Gaussian smearing of 0.1 eV. The PAW data and the cutoff, of 561 eV, are the defaults of the DFT code.", "The remaining notes are on the crystal's structure and ground state.", "Another structure of this formula, one from the Materials Project in space group Pnnm, lies 29 meV per atom below the crystal.", "A distortion to a lower symmetry shifts atoms by up to 0.04 Å, which is averaged out in the structure that is given."]}, "run_times": {"this_property": ["r²SCAN single point (18 atoms, 165 k-points, spin-polarised): 1.9 min on 8 vCPUs (Intel Xeon).", "NumPy and SciPy, dipolar sum over the spin density: 9 s on 8 vCPUs (Intel Xeon).", "r²SCAN single point with force-theorem magnetic anisotropy, continued from the converged state (18 atoms, 165 k-points, 1,320-point k-mesh for the non-self-consistent bands, spin-polarised): 16 min on 8 vCPUs (Intel Xeon).", "Together these used 2.3 vCPU-hours."]}}